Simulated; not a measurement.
{"formula": "MgGa2Te4", "space_group": "I-4", "property": "Raman spectrum", "method": {"name": "harmonic modes at Γ, from force constants by displacements in r²SCAN+rVV10, and Born charges and Raman tensors by perturbation theory in r²SCAN, with Placzek's formula for a powder's areas at 532 nm and 300 K, off resonance", "program": "The DFT code, with our own scripts for the modes, their symmetries and their areas", "known_error": "In our tests on 40 insulators, half of 110 measured Raman lines were met within 1.4%, and nine in ten within 7%; the line of largest area was the one that is measured strongest in 8 of 10 crystals (whose spectra we took from memory), and no efficiency was set against a measured one."}, "notes": ["Strongest means of largest area. Widths aren't calculated, and a narrow line may stand taller.", "Only a few kinds of bond are examined in naming a mode's motion, so it may also stretch others.", "Stability away from Γ wasn't calculated.", "The values leave out spin–orbit coupling.", "The remaining notes are on the crystal's structure and ground state.", "The gap in r²SCAN+rVV10 is typically 20 to 30% too narrow, by our tests.", "With spin–orbit coupling a gap in r²SCAN+rVV10 is usually too narrow, so it needn't be nearer the real one than the gap without."], "caution": "Some of these results are doubtful; see the notes after them.", "structure": {"cell": {"a": 6.17, "c": 11.737}, "sites": [["Mg", "2a", 0, 0, 0], ["Ga", "2b", 0, 0, 0.5], ["Ga", "2c", 0, 0.5, 0.25], ["Te", "8g", 0.2274, 0.2487, 0.6369]], "relaxed_in": "r²SCAN+rVV10", "starting_structure": "a calculated one, made by putting other elements into a structure from the Materials Project or the Crystallography Open Database and relaxing it with the learned potential PET-OMat"}, "values": {"lines_allowed_by_symmetry": 13, "strongest_line_cm-1": 99, "strongest_line_percent_of_area": 51, "strongest_line_efficiency_1e-9_per_cm_per_sr": 7300, "total_efficiency_1e-9_per_cm_per_sr": 14000, "lines": [{"frequency_cm-1": 59, "symmetry": "E", "area_percent_of_strongest": 28, "kinetic_energy_and_motion": "Te 82%"}, {"frequency_cm-1": 78, "symmetry": "E", "area_percent_of_strongest": 21, "kinetic_energy_and_motion": "Te 71%, Ga 27%"}, {"frequency_cm-1": 80, "symmetry": "B", "area_percent_of_strongest": 5, "kinetic_energy_and_motion": "Te 69%, Ga 20%"}, {"frequency_cm-1": 92, "symmetry": "B", "area_percent_of_strongest": 7, "kinetic_energy_and_motion": "Te 74%, Ga 24%"}, {"frequency_cm-1": 99, "symmetry": "A", "area_percent_of_strongest": 100, "kinetic_energy_and_motion": "Te 100%"}, {"frequency_cm-1": 128, "symmetry": "A", "area_percent_of_strongest": 22, "kinetic_energy_and_motion": "Te 100%"}, {"frequency_cm-1": 141, "symmetry": "A", "area_percent_of_strongest": "<1", "kinetic_energy_and_motion": "Te 100%"}, {"frequency_cm-1": 178, "symmetry": "B", "area_percent_of_strongest": 4, "kinetic_energy_and_motion": "Ga 62%, Te 38%; stretches Ga–Te"}, {"frequency_cm-1": 194, "symmetry": "E", "area_percent_of_strongest": 3, "kinetic_energy_and_motion": "Ga 63%, Te 36%; stretches Ga–Te"}, {"frequency_cm-1": 208, "symmetry": "E", "area_percent_of_strongest": 1, "kinetic_energy_and_motion": "Ga 76%, Te 24%; stretches Ga–Te"}, {"frequency_cm-1": 212, "symmetry": "B", "area_percent_of_strongest": 1, "kinetic_energy_and_motion": "Ga 66%, Te 32%; stretches Ga–Te"}, {"frequency_cm-1": 244, "symmetry": "E", "area_percent_of_strongest": 1, "kinetic_energy_and_motion": "Mg 88%; stretches Mg–Te"}, {"frequency_cm-1": 260, "symmetry": "B", "area_percent_of_strongest": "<1", "kinetic_energy_and_motion": "Mg 82%; stretches Mg–Te"}], "optical_modes_by_where_symmetry_allows_them": {"Raman": "3A", "Raman and infrared": "5B + 5E"}, "mean_electronic_permittivity": 7.73}, "ground_state": {"method": "r²SCAN+rVV10", "program": "dft", "energy_above_hull_meV_per_atom": 0, "magnetic_order": "none"}, "notes_on_the_results": {"notes": ["In the vibration at 99 cm⁻¹, with the largest move of an atom taken as 0.1 Å, the first-order changes of length include +0.02 to +0.04 Å for Ga–Te (2.63 to 2.64 Å long) and +0.05 Å for Mg–Te (2.80 Å long).", "With a least direct gap of only 2.08 eV in r²SCAN+rVV10, the Raman strengths are rough, and in our test a gap of 1.2 eV gave ZnO the wrong strongest line. They grow fast as a gap narrows, so any error in the gap shows in them, and a laser of 2.33 eV that is near the real gap, or above it, gives other strengths, by resonance.", "Polar modes are given at their transverse frequencies, with only the Raman area that is scattered within about 15 cm⁻¹ of those. Their longitudinal and oblique waves scatter at other frequencies, up to 272 cm⁻¹, and are left out of the lines, the total and the shares."]}, "run_times": {"this_property": ["r²SCAN+rVV10 finite-difference Γ-point phonons with their ground state (7 atoms, 75 k-points): 3.0 min on 4 vCPUs (Intel Xeon Platinum 8488C).", "r²SCAN DFPT permittivity and Born charges with their ground state (7 atoms, 75 k-points, further k-points of its own for the field's response): 35 s on 4 vCPUs (AMD EPYC 9R45).", "r²SCAN DFPT Raman tensors and χ⁽²⁾ with their ground state (7 atoms, 4×4×4 k-mesh, 7×7×7 k-mesh for the density and further k-points of its own for the field's response): 2.5 min on 16 vCPUs (AMD EPYC).", "Together these used 54 vCPU-minutes."]}}